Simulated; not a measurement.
{"formula": "Eu2(CN2)F2", "space_group": "P-3m1", "property": "effective masses", "method": {"name": "r²SCAN without spin–orbit coupling or phonons, as the bare bands' conductivity masses, averaged over each edge's carriers at 300 K", "program": "The DFT code and BoltzTraP2 26.3.1", "known_error": "We have no test on magnets or on bands as narrow as its holes', whose masses depend strongly on the functional, and whose real carriers often hop as small polarons."}, "notes": ["A carrier's mass is the harmonic mean over directions.", "The distance to the next band is the least at one k-point, among the states within 0.1 eV of the edge.", "A density-of-states mass is that of one band with both spins which would hold as many carriers.", "Spin–orbit coupling on its heavy atoms can change the masses markedly.", "The moments are held in their order, which a real crystal may have lost at 300 K. Another order, even of nearly the same energy, can halve or double a heavy mass.", "Values are capped at 50 mₑ. A heavier mass is only rough, and the interpolation's noise can make it far too light.", "r²SCAN puts europium's filled 4f states too high, so the holes here may be theirs where a real crystal's aren't.", "Coordinates of k are in the reciprocal axes of the conventional cell.", "The remaining notes are on the crystal's structure and ground state.", "r²SCAN can make the volume of a compound of divalent Eu 5% too small.", "r²SCAN puts europium's filled 4f states too high, so the real gap may be much wider than r²SCAN's.", "r²SCAN can choose the wrong magnetic order, or give one to a crystal that really has none."], "caution": "Some of these results are doubtful; see the notes after them.", "values": {"electron_mass_mₑ": 0.94, "electron_masses_by_direction_mₑ": {"in the ab plane": 0.81, "along c": 1.4}, "electron_density_of_states_mass_mₑ": 0.63, "effective_density_of_conduction_states_at_300_K_per_cm3": 1.3e+19, "conduction_bottom_at": "Γ", "distance_to_the_next_conduction_band_of_its_spin_eV": 1.36, "distance_to_the_conduction_bottom_of_the_other_spin_eV": 0.15, "hole_mass_mₑ": "over 50", "hole_masses_by_direction_mₑ": {"in the ab plane": "over 50", "along c": "over 50"}, "hole_density_of_states_mass_mₑ": 39, "effective_density_of_valence_states_at_300_K_per_cm3": 6.2e+21, "valence_top_at": "near k = (0.11, 0.11, 0.5)", "distance_to_the_next_valence_band_of_its_spin_eV": 0.0, "distance_to_the_valence_top_of_the_other_spin_eV": "over 3"}, "structure": {"cell": {"a": 4.012, "c": 8.296}, "sites": [["Eu", "2d", "1/3", "2/3", 0.2945], ["C", "1a", 0, 0, 0], ["N", "2c", 0, 0, 0.1486], ["F", "2d", "1/3", "2/3", 0.5948]], "relaxed_in": "r²SCAN", "starting_structure": "a calculated one, made by putting other elements into a structure from the Materials Project or the Crystallography Open Database and relaxing it with the learned potential PET-OMat"}, "ground_state": {"method": "r²SCAN", "program": "dft", "energy_above_hull_meV_per_atom": 13, "magnetic_order": "ferromagnetic", "kind_of_order_is_decided_in_this_method": false}, "notes_on_the_results": {"notes": ["The valence band comes within 0.02 eV of its top at Γ too.", "Holes, whose edge lies at a point near k = (0.11, 0.11, 0.5): 53 mₑ in the ab plane and 86 along c, with a harmonic mean of 61. Their band comes within 0.02 eV of that edge at Γ, where the gap counts as direct. Their density-of-states mass, that of one band with both spins which would hold as many carriers as all their valleys do, is 39.3 mₑ. At the edge's own wavevector, the next band of its spin lies 0.04 eV lower. Among the states within 0.1 eV of the edge, that vertical distance falls to zero. The other spin's edge lies about 3.80 eV lower.", "The gap of these bands, 0.34 eV, is well under HSE06's, 2.18, so their edges may be other states than the real ones, or have other shapes.", "The remaining notes are on the crystal's structure and ground state.", "The magnetic order is undecided, since the lowest states are too close to rank with confidence."]}, "run_times": {"this_property": ["r²SCAN single point with band energies, 2 runs (7 atoms, 450 k-points, spin-polarised): 16 s (bands at 1 k-point) and 18 s (bands at 58 k-points) on 4 vCPUs.", "r²SCAN single point with band energies, 4 runs (7 atoms, 450 k-points, spin-polarised): from 7 s (bands at 77 k-points) to 10 s (bands at 320 k-points) on 16 vCPUs (AMD EPYC), summing to 35 s.", "BoltzTraP2, band interpolation and Boltzmann transport (7 atoms, 16 bands, 195 irreducible k-points): 12 s on 4 vCPUs (Intel Xeon).", "Together these used 12 vCPU-minutes."]}}